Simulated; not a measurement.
{"formula": "PtHg", "space_group": "P4/mmm", "property": "relaxed structure and ground state", "method": {"name": "vdW-DF3-opt2", "program": "VASP 6.6.1", "in_general": "The crystal is relaxed with density functional theory in VASP, a plane-wave PAW code, using vdW-DF3-opt2, a nonlocal van der Waals functional, with spin. DFT starts from a learned potential's guess (PET-MAD or PET-OMat) where that lies near the starting structure, and from the starting structure too where the guess goes far. A few collinear magnetic orders are tried wherever a moment survives, and the relaxation keeps the starting symmetry unless such an order lowers it. All this is at 0 K, for perfectly ordered crystals, without zero-point energy, spin–orbit coupling or a Hubbard U. VASP gives the energies, forces and stresses, and our own optimiser moves the atoms and the cell, with the stress corrected for the finite cutoff."}, "structure": {"cell": {"a": 2.998, "c": 3.927}, "sites": [["Pt", "1a", 0, 0, 0], ["Hg", "1d", 0.5, 0.5, 0.5]], "relaxed_in": "vdW-DF3-opt2", "starting_structure": "a measured one from the Crystallography Open Database", "before_relaxation": {"space_group": "P4/mmm", "cell": {"a": 2.971, "c": 3.825}, "sites": [["Pt", "1a", 0, 0, 0], ["Hg", "1d", 0.5, 0.5, 0.5]]}}, "values": {"volume_Å3_per_atom": 17.64, "density_g_per_cm3": 18.62, "formation_energy_eV_per_atom": 0.017, "band_gap_eV": 0.0, "magnetic_order": "none"}, "measured": ["Measured at an unlisted temperature: a = 2.971 Å and c = 3.825 Å (Monatshefte für Chemie 84, 692, 1953; COD 1523215). The relaxed volume is 4.5% larger."], "notes_on_the_results": {"notes": ["Relaxed PtHg: space group P4/mmm, 2 atoms in the primitive cell, 17.64 Å³ per atom, 18.62 g/cm³", "Neighbours: Pt has 8 Hg at 2.89 Å and 4 Pt at 3.00 Å [cuboctahedron]. Hg has 8 Pt at 2.89 Å and 4 Hg at 3.00 Å [cuboctahedron].", "Formation energy: 0.017 eV per atom, from fcc Pt (space group Fm-3m) and bcc Hg (space group Im-3m; vdW-DF3-opt2 puts this form 17 meV per atom lower than α-Hg).", "Magnetism: no moments. No lower state came from starting with parallel spins.", "Band gap (vdW-DF3-opt2): none, so it is a metal. The density of states at the Fermi level, averaged over about 0.1 eV, is 0.27 per eV per atom."]}, "run_times": {"this_calculation": ["VASP, vdW-DF3-opt2 single point, 3 runs (2 atoms, light settings): from 16 s (1,134 k-points) to 29 s (1,134 k-points, spin-polarised) on 16 vCPUs (AMD EPYC), summing to 64 s.", "The learned potential PET-OMat, finite-difference Hessian to precondition DFT's relaxation, 2 runs (2 atoms): 7 to 10 s each on 4 vCPUs (Intel Xeon).", "VASP, vdW-DF3-opt2 relaxation, 2 runs (2 atoms, 3 steps): 74 s (1,372 k-points) and 93 s (2,916 k-points) on 16 vCPUs (AMD EPYC).", "VASP, vdW-DF3-opt2 single point with band energies (2 atoms, 1,134 k-points, bands at 288 k-points): 36 s on 16 vCPUs (AMD EPYC).", "Together these used 72 vCPU-minutes."]}}